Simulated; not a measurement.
{"formula": "Bi2O2(SeO4)", "space_group": "Ccce", "property": "refractive index and optical absorption", "method": {"name": "r²SCAN by independent particles, moved to HSE06's gap, without excitons, local fields, phonons or spin–orbit coupling", "program": "dft", "known_error": "In our tests on 54 crystals with direct gaps over 1.2 eV, it missed the refractive index measured below the gap by 3% on average, while Abbe numbers were about a quarter too high, and absorption near the edge was often only half the measured."}, "notes": ["If p, d or f levels of Bi form a band edge, spin–orbit coupling mixes them, which can brighten a weak or forbidden transition, though not one that parity forbids.", "The onsets share the error of HSE06's gap. In our tests on 56 compounds of Tl, Pb or Bi, HSE06 without spin–orbit coupling missed the measured gap by 0.5 eV on average, and was usually too wide.", "Coordinates of k are in the reciprocal axes of the conventional cell.", "The remaining notes are on the crystal's structure and ground state.", "With spin–orbit coupling a gap in r²SCAN is usually too narrow, so it needn't be nearer the real one than the gap without."], "caution": "Some of these results are doubtful; see the notes after them.", "values": {"refractive_index_at_long_wavelengths": 2.21, "electronic_permittivity": 4.88, "refractive_index_at_589_nm": 2.28, "refractive_index_at_589_nm_by_polarisation": {"along a": 2.29, "along b": 2.25, "along c": 2.29}, "birefringence_at_long_wavelengths": 0.034, "birefringence_at_589_nm": 0.041, "abbe_number": 24, "onset_of_direct_absorption_at_1_per_μm_eV": 4.06, "onset_above_band_gap_eV": 0.53, "onset_of_direct_absorption_at_10_per_μm_eV": 4.9, "direct_absorption_at_589_nm_per_μm": 0, "efficiency_of_an_ideal_solar_cell_0.5_μm_thick_by_direct_absorption_percent": 0.0}, "structure": {"origin_choice": 2, "cell": {"a": 5.727, "b": 15.22, "c": 5.746}, "sites": [["Bi", "8f", 0, 0.5788, 0.25], ["Se", "4a", 0, 0.25, 0.25], ["O", "8h", 0.25, 0, 0.0115], ["O", "16i", 0.1569, 0.1803, 0.4063]], "relaxed_in": "r²SCAN", "starting_structure": "a guess, made by putting other elements into another crystal's structure, and relaxing or resizing it with learned potentials"}, "ground_state": {"method": "r²SCAN", "program": "dft", "energy_above_hull_meV_per_atom": 8, "magnetic_order": "none"}, "notes_on_the_results": {"notes": ["Every transition is moved up by 0.79 eV, which makes the least direct gap 3.55 eV, as in HSE06. The band gap in HSE06 is 3.53 eV, and without phonons nothing is absorbed between the two.", "The transition across r²SCAN's least direct gap, at the zone-boundary point k = (0, 1, 0), is forbidden or nearly so: its Kane energy 2|p|²/m is under 0.01 eV. The first transition at that point whose mean Kane energy is 1 eV or more lies 1.33 eV higher.", "Direct absorption that is under 1 per μm, but can still matter in a thick piece, begins at the least direct gap of 3.55 eV.", "The polarisations' onsets lie close together: their spread, from where one reaches 1 per μm to where all do, is 0.05 eV.", "Up to 11 eV, the mean ε₂, smoothed, has peaks of 7.2 at 6.0 eV and 7.0 at 7.6 eV.", "Spin–orbit coupling, which is left out, narrows the least direct gap by 0.53 eV, and may move the onsets by as much. A solar cell's efficiency could be far from this one.", "The remaining notes are on the crystal's structure and ground state.", "Without spin–orbit coupling, a wide gap in r²SCAN of an oxide of Bi is typically within about 10% of the measured edge of absorption."]}, "run_times": {"this_property": ["HSE06 single point with band energies (18 atoms, 36 k-points, bands at 3 k-points): 40 s on 16 vCPUs (AMD EPYC).", "r²SCAN single point with independent-particle optics, 2 runs (18 atoms, 72 k-points): 10 s (1 k-point for the optics, 29 empty bands) and 2.8 min (54 empty bands) on 4 vCPUs (AMD EPYC).", "Together these used 23 vCPU-minutes."]}}